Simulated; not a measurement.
{"formula": "YbNi2Ge2", "space_group": "I4/mmm", "property": "surface energy and work function", "of": {"face": "(1 0 3)", "termination": "Ni, with Ge at 0.35 Å beneath it as cut"}, "method": {"name": "r²SCAN on a slab", "program": "dft", "known_error": "In our r²SCAN tests, work functions were 0.2 eV too low on average and up to 0.7 (37 faces of 16 crystals), and five elements' mean surface energies within 21% of measurement; compounds' are untested."}, "notes": ["The slab has no spin, so any moment that Ni would take up at the face is left out.", "The surface stress is rough: in our test on one face of a metal, it went from 0.8 to 1.9 N/m with the mesh and the thickness.", "The slab is bare and stoichiometric. A learned potential (PET-OMat) chose its cut and starting positions, from which r²SCAN relaxed it. A reconstruction may have been missed, and no other thickness was tried.", "The values leave out spin–orbit coupling.", "The remaining notes are on the crystal's structure and ground state.", "r²SCAN binds trivalent Yb too weakly, by about 0.6 eV for each Yb atom beyond its usual error, and divalent YbCl₂ by 0.4, in our tests against measurement. It also puts Yb's filled 4f levels too high, which narrows the gap of a compound of divalent Yb or closes it."], "caution": "The crystal's structure or ground state is in some doubt; see the notes after the results.", "values": {"surface_energy_J_per_m2": 1.18, "work_function_eV": 4.19, "tensile_surface_stress_averaged_over_directions_N_per_m": 0.7, "outer_atoms_move_out_from_slab_middle_A": {"Ni": -0.42}}, "structure": {"cell": {"a": 4.012, "c": 9.882}, "sites": [["Yb", "2a", 0, 0, 0], ["Ni", "4d", 0, 0.5, 0.25], ["Ge", "4e", 0, 0, 0.3709]], "relaxed_in": "r²SCAN", "starting_structure": "a calculated one from the Materials Project", "slab": {"atoms": 30, "thickness_A": 15.3, "surface_cell": {"a": 4.01, "b": 8.04, "gamma": 104.4}}}, "ground_state": {"method": "r²SCAN", "program": "dft", "energy_above_hull_meV_per_atom": 0, "magnetic_order": "none"}, "notes_on_the_results": {"notes": ["The cut breaks 19.2 Yb–Ni (3.18 Å), 12.8 Yb–Ge (3.11 Å), 6.4 Ni–Ge (2.33 Å), 6.4 Ni–Ni (2.84 Å) and 3.2 Ge–Ge (2.55 Å) bonds per nm², for the two new faces together.", "The remaining notes are on the crystal's structure and ground state.", "Spin–orbit coupling takes the ground state's density of states at the Fermi level from 0.87 to 1.34 per eV per atom. So large a change may come from a sharp peak, and is then unreliable."]}, "run_times": {"this_property": ["The learned potential PET-OMat, first guess at the structure, which DFT may not use (5 atoms): 13 s on 4 vCPUs (AMD EPYC).", "The learned potential PET-OMat, screening and relaxations of candidate slabs, 3 runs (at most 112 atoms): from 35 s (1 face) to 3.0 min (13 faces) on 16 vCPUs (AMD EPYC), summing to 4.3 min.", "r²SCAN relaxation in a fixed cell, 5 runs (cell with vacuum, 5 steps): from 30 s (15 atoms, 81 k-points) to 1.8 min (30 atoms, 45 k-points) on 16 vCPUs, summing to 4.8 min.", "r²SCAN single point, 6 runs: from 43 s (10 atoms, 1,400 k-points) to 3.7 min (30 atoms, 98 k-points, cell with vacuum) on 16 vCPUs, summing to 9.3 min.", "r²SCAN single point, 4 runs: from 27 s (5 atoms, 14×14×14 k-mesh) to 2.1 min (5 atoms, 2,548 k-points) on 4 vCPUs (Intel Xeon), summing to 6.1 min.", "Together these used 5.3 vCPU-hours.", "These runs were for 5 cuts of its faces together."]}}